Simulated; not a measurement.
{"formula": "K2PbF4", "space_group": "Pbam", "property": "relaxed structure and formation energy", "method": {"name": "r²SCAN", "program": "dft", "known_error": "On oxides and halides in our tests, it missed measured formation enthalpies by 0.07 eV per atom and volumes by 1% on average. Its competing phases and elements may have used any of our builds. Put on one zero, their energies agreed within 0.13 meV per atom in nine of ten, but about one magnetic run in fifty ended in another state."}, "notes": ["A learned potential took the relaxation's first steps, and DFT finished it. No distortion of lower symmetry was looked for, except any that an order of spins or orbitals brings, so the crystal may be unstable against one.", "The values with spin–orbit coupling rest on a further run, with no atom moved. All the others leave it out. In our tests on four compounds of Pb, formation energies lay 0.12 eV per atom below measured enthalpies on average without the coupling, and 0.03 below with it.", "The hull is built from a list of measured and predicted phases of these elements, in the same method. Most of those were relaxed by a learned potential and then loosely by DFT, which in a few left the potential's cell as it was.", "Without spin–orbit coupling, which lowers free atoms of Tl, Pb, Bi and Po, the cohesive energy is too high.", "A label such as F1 counts that element's sites, in the structure's order.", "The formation energy is relative to bcc K, fcc Pb and F₂ molecules.", "Our list of phases has no other structure of this formula, so none was compared.", "Without spin–orbit coupling, the gap in r²SCAN of a halide of Tl or Pb is typically about 10% too narrow.", "With spin–orbit coupling a gap in r²SCAN is usually too narrow, so it needn't be nearer the real one than the gap without."], "values": {"formation_energy_eV_per_atom": -2.761, "energy_above_hull_meV_per_atom": 14, "cohesive_energy_eV_per_atom": 3.91, "band_gap_eV": 4.22, "gap_is_direct": false, "least_direct_gap_eV": 4.81, "density_g_per_cm3": 4.46, "volume_Å3_per_atom": 19.21, "magnetic_order": "none", "formation_energy_with_spin_orbit_eV_per_atom": -2.709, "band_gap_with_spin_orbit_eV": 3.9, "least_direct_gap_with_spin_orbit_eV": 4.49, "dimensions_of_bonding": 3, "is_polar": false, "nearest_neighbours_Å": {"Pb–F": 2.42, "K–F": 2.63}, "neighbours": {"K": "7 F (6 at 2.63 to 2.78 and 1 at 3.13 Å)", "Pb": "6 F (2 at 2.42 and 4 at 2.48 Å) [PbF₆ octahedron, angles 78 to 102°]", "F1": "2 Pb at 2.48 Å and 3 K (1 at 2.63, 1 at 2.78 and 1 at 3.13 Å)", "F2": "1 Pb at 2.42 Å and 4 K (2 at 2.67 and 2 at 2.68 Å)"}, "shortest_distances_of_other_pairs_Å": {"K–K": 3.55, "Pb–Pb": 3.85, "K–Pb": 3.94}, "lowest_mixture_of_other_formulas": [{"formula": "KPbF3", "space_group": "R-3", "share_of_atoms": 0.714, "formation_energy_eV_per_atom": -2.714, "structure_is_from": "our own calculations"}, {"formula": "KF", "space_group": "Fm-3m", "share_of_atoms": 0.286, "formation_energy_eV_per_atom": -2.929, "structure_is_from": "the Materials Project"}], "energy_above_that_mixture_meV_per_atom": 14}, "structure": {"cell": {"a": 6.491, "b": 10.752, "c": 3.853}, "sites": [["K", "4g", 0.0642, 0.3168, 0], ["Pb", "2b", 0, 0, 0.5], ["F", "4g", 0.2309, 0.0433, 0], ["F", "4h", 0.1539, 0.7953, 0.5]], "relaxed_in": "r²SCAN", "before_relaxation": {"source": "a calculated one from the Alexandria database", "space_group": "Pbam", "cell": {"a": 6.576, "b": 11.24, "c": 3.858}, "sites": [["K", "4g", 0.063, 0.3192, 0], ["Pb", "2b", 0, 0, 0.5], ["F", "4g", 0.2347, 0.0406, 0], ["F", "4h", 0.1465, 0.8002, 0.5]]}}, "notes_on_the_results": {"notes": ["Through its 6 F, Pb shares edges with 2 Pb. That count leaves out K.", "The relaxed crystal is itself among the listed phases, one from Alexandria.", "No moments survive from a start with parallel spins.", "The band gap is indirect, from a point near k = (0.31, 0, 0.5) to the zone-boundary point k = (0.5, 0.5, 0). The least direct gap lies at the zone-boundary point k = (0.5, 0.5, 0). Here k is in the reciprocal axes of the conventional cell."]}, "run_times": {"relaxation_and_ground_state": ["The learned potential PET-MAD, first guess at the structure, which DFT may not use (14 atoms): 11 s on 4 vCPUs (AMD EPYC).", "r²SCAN single point, 3 runs (14 atoms): from 9 s (144 k-points) to 12 s (36 k-points, spin-polarised) on 4 vCPUs, summing to 30 s.", "r²SCAN relaxation (14 atoms, 36 k-points, 5 steps): 3 s on one H100 GPU.", "r²SCAN single point with band energies, 3 runs (14 atoms, 36 k-points): from 5 s (bands at 7 k-points) to 13 s (bands at 66 k-points) on 4 vCPUs, summing to 25 s.", "r²SCAN+SOC single point with band energies (14 atoms, 30 k-points, bands at 12 k-points): 10 s on 4 vCPUs (AMD EPYC 9R05).", "r²SCAN+SOC single point with band energies (14 atoms, 30 k-points, with a search for the band edges over many further k-points): 10 s on 16 vCPUs (AMD EPYC).", "Together these used 7.7 vCPU-minutes and 3 s of an H100."]}}